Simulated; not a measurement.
{"molecule": "MoBr(CO)2", "what": "The cross section and rate for the ionisation of bromodicarbonylmolybdenum by electrons, with its polarisability, in the gas", "formula": "C2BrMoO2", "ligands": {"CO": "carbonyl"}, "about": "Each species is calculated as one molecule in vacuum, in its lowest form found. Molecules are chosen to fill series, and some have never been made.", "series": ["The ions of MBr(CO)2, in the gas", "The ions of Mo(CO)2X, in the gas", "The ions of MoBrₙ(CO)2, in the gas", "The ions of MoBr(CO)ₙ, in the gas"], "method": {"structure": "The lowest form found of the neutral, a quartet, from starts that the learned potential OrbMol-v2 proposed. It was relaxed in ωB97X-D3(BJ), in PySCF.", "cross_section": "The binary-encounter-Bethe (BEB) model of Kim and Rudd (Phys. Rev. A 50, 3954), a formula with no fitted constant, on the binding and kinetic energies of Hartree–Fock orbitals from PySCF 2.15.1. Those are in def2-TZVP. The level with the largest share (98%) of the orbital that ωB97X-D3(BJ)'s ion lacks is moved to ωB97M-V's vertical ionisation energy, as is any that lies above that, and the others keep Hartree–Fock's energies, which are often too deep. The rates depend strongly on those levels, so they're rougher than the peak. It's the total over all the ions that a collision gives, but leaves out excitation followed by autoionisation. Orbitals of like energies are listed together. Atoms beyond Ne have that basis uncontracted, and SBKJC core potentials, after Huo and Kim (Chem. Phys. Lett. 319, 576). Ionisation from those cores is left out.", "on_G₀W₀'s_levels": "The same sum, on ωB97X-D3(BJ)'s orbitals in that basis, with their binding energies from PySCF's G₀W₀ (density-fitted, by analytic continuation), and with no level moved. Each estimates a band of the photoelectron spectrum, without spin–orbit coupling, though beyond about 20 eV a real band often breaks up into satellites. Levels that DFT puts deeper than 40 eV only keep DFT's energies, and are marked so. A level's make-up is Löwdin's, in the free atoms' orbitals. Each spin has levels of its own, which only roughly stand for the ion's multiplets.", "dipole_and_polarisability": "ωB97M-V without its VV10 term, in PySCF, with all electrons in x2c-TZVPPall and diffuse functions. The polarisability is the electronic part alone, from the dipole in small static fields."}, "checks_against_measurements": ["On 1 measured peak cross section of a transition metal's compound, BEB on Hartree–Fock's levels is off by 0.30 Å² (2.0%), but that is too few to judge. BEB on G₀W₀'s levels is off by 9.7%.", "The rates, and the cross sections away from the peak, aren't checked.", "On 23 measured first photoelectron bands of transition metals' compounds (mostly closed shells), G₀W₀ is off by a mean of 0.25 eV (2.6%) and at most 0.7 eV, which passes the limit of 5% that was set beforehand. Their deeper levels aren't checked.", "On 16 measured polarisabilities (of hydrides, halides, three metallocenes and OsO4), ωB97M-V is off by a mean of 0.31 Å³ (3.6%), which passes the limit of 6% that was set beforehand, as do its trends. It had no case like this one, so this counts as unchecked."], "doubts": ["Some of these results are doubtful; see the notes after them."], "vertical_ionisation_energy_eV": {"ωB97M-V": 8.4, "PBE0-D3(BJ)": 8.44, "r²SCAN-D4": 8.41, "B2GP-PLYP-D3(BJ)": 8.47, "CCSD(T)": 8.39}, "Hartree–Fock_orbitals_[binding_eV,kinetic_eV,electrons]": [[8.2, 39.6, 1, "moved to the ionisation energy"], [9.8, 35.6, 1], [10.0, 31.4, 1], [11.0, 17.3, 3], [11.1, 47.7, 1], [11.7, 52.1, 1], [12.2, 22.8, 1], [12.4, 36.3, 1], [12.8, 31.6, 1], [17.3, 51.8, 4], [18.1, 52.0, 5], [18.3, 52.7, 1], [18.8, 48.7, 2], [22.4, 68.3, 4], [27.0, 13.9, 2], [41.5, 77.6, 4], [47.2, 51.5, 1], [49.1, 49.7, 2], [53.4, 49.4, 2], [54.4, 49.2, 1], [80.4, 33.0, 1], [84.3, 32.4, 1], [310.1, 436.2, 4], [562.6, 794.4, 4]], "BEB_cross_section_Å²": {"10 eV": 0.152, "12 eV": 0.855, "15 eV": 2.62, "20 eV": 5.28, "30 eV": 9.37, "50 eV": 12.7, "70 eV": 13.5, "100 eV": 13.3, "200 eV": 10.8, "500 eV": 6.47, "1000 eV": 3.96}, "its_peak": {"eV": 77, "Å²": 13.6}, "BEB_rate_coefficient_for_Maxwellian_electrons_m³_per_s": {"kT = 2 eV": {"value": 4.6e-16, "with_the_methods'_highest_and_lowest_ionisation_energies": [4.5e-16, 4.6e-16]}, "kT = 3 eV": {"value": 3.4e-15, "with_the_methods'_highest_and_lowest_ionisation_energies": [3.4e-15, 3.4e-15]}, "kT = 5 eV": {"value": 2e-14, "with_the_methods'_highest_and_lowest_ionisation_energies": [2e-14, 2e-14]}, "kT = 10 eV": {"value": 9.7e-14, "with_the_methods'_highest_and_lowest_ionisation_energies": [9.7e-14, 9.7e-14]}}, "on_G₀W₀'s_levels": {"G₀W₀_levels_[binding_eV,kinetic_eV,electrons,make-up]": [[8.2, 43.5, 1, "49% Mo 4d, 20% O 2p"], [9.0, 39.9, 2, "44% Mo 4d, 29% Br 4p"], [9.3, 47.9, 1, "83% Mo 4d"], [9.6, 51.6, 1, "88% Mo 4d"], [10.6, 18.0, 3, "92% Br 4p"], [11.1, 27.7, 1, "59% Br 4p, 37% Mo 4d"], [11.5, 25.1, 1, "78% Br 4p"], [11.7, 28.0, 1, "68% Br 4p, 22% Mo 4d"], [15.2, 53.8, 1, "31% O 2p, 23% C 2s"], [15.6, 54.8, 1, "42% O 2p, 20% C 2p"], [16.0, 52.6, 6, "54% O 2p, 29% C 2p"], [16.5, 52.0, 4, "58% O 2p, 31% C 2p"], [19.3, 68.5, 3, "49% O 2p, 21% C 2s"], [19.5, 64.2, 1, "41% O 2p, 26% C 2s"], [23.3, 14.2, 2, "92% Br 4s"], [35.1, 78.8, 4, "57% O 2s"], [44.6, 50.5, 2, "99% Mo 4p", "DFT's"], [45.3, 49.6, 1, "97% Mo 4p", "DFT's"], [46.9, 49.8, 3, "98% Mo 4p", "DFT's"], [72.2, 33.2, 1, "96% Mo 4s", "DFT's"], [73.9, 33.0, 1, "96% Mo 4s", "DFT's"], [283.4, 435.4, 4, "99% C 1s", "DFT's"], [525.7, 793.7, 4, "100% O 1s", "DFT's"]], "BEB_cross_section_Å²": {"10 eV": 0.363, "12 eV": 1.5, "15 eV": 3.57, "20 eV": 6.9, "30 eV": 11.6, "50 eV": 15.1, "70 eV": 15.9, "100 eV": 15.5, "200 eV": 12.4, "500 eV": 7.36, "1000 eV": 4.49}, "its_peak": {"eV": 74, "Å²": 15.9}, "BEB_rate_coefficient_for_Maxwellian_electrons_m³_per_s": {"kT = 2 eV": 7.2e-16, "kT = 3 eV": 4.9e-15, "kT = 5 eV": 2.7e-14, "kT = 10 eV": 1.2e-13}, "agreement": "Its first level, at 8.25 eV, is 2% below ωB97M-V's vertical ionisation energy. Its peak is 17% above that on Hartree–Fock's levels, and its rate at kT = 3 eV is 43% above theirs."}, "in_ωB97M-V": {"dipole_moment_D": 1.86, "mean_polarisability_Å³": 14.8}, "atoms_in_ωB97X-D3(BJ)_Å": "Mo 0.000 0.000 0.000; Br 0.930 -1.467 -1.724; C -0.164 1.957 0.361; O -0.246 3.080 0.551; C -0.959 -0.177 1.742; O -1.504 -0.300 2.738", "notes_on_the_results": {"doubts": ["The methods disagree on the spin of MoBr(CO)2: the doublet is lower in B2GP-PLYP-D3(BJ), by up to 0.06 eV. The relaxed MoBr(CO)2 is taken as the quartet in every method."]}, "run_times": ["ωB97X-D3(BJ) relaxations of a neutral species, with its vibrations, and its single points in four functionals and with spin–orbit coupling, and its ions at that structure, its Hartree–Fock orbitals and its dipole in small fields, in PySCF (6 atoms): 1,664 s on 8 vCPUs (Intel Xeon).", "ωB97X-D3(BJ) single points of a neutral and its cation, with the neutral's Hartree–Fock orbitals and G0W0 levels, in PySCF (6 atoms): 168 s on 4 vCPUs (Intel Xeon)."]}